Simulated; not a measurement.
{"formula": "Al2SiO5", "space_group": "Pnnm", "property": "point defect", "of": {"defect": "P on Si's site"}, "method": {"name": "HSE06 supercell at one k-point, with the atoms held where r²SCAN left them after a search in PBEsol, and corrected for its size", "program": "VASP 6.6.1, with our DFT code for the band gap and the permittivities, and pydefect 0.10.1 for the correction", "known_error": "Twenty donors' levels were 0.13 eV from measured ones on average, but the eight deeper than 0.1 eV were 0.3 off and the worst 1.2."}, "notes": ["Charges from +1 to −1 were calculated, in a supercell of 64 atoms whose images lie 9.6 Å apart. There, at one mean-value k-point, away from Γ, VASP relaxed twelve defect structures with PBEsol, and then, with r²SCAN, the best at each charge that the defect held. A relaxation stops, often at its first step in the second functional, once it is predicted to gain under 4 meV more in the first or 8 meV in the second, and that gain is counted. One that runs out of steps may have up to 50 meV left. The size correction (after Kumagai and Oba) uses a static permittivity of 5.4 to 8.6 by axis.", "Only the nearest neighbours are listed, so longer bonds may be left out.", "The remaining notes are on the crystal's structure and ground state.", "The gap in r²SCAN is typically 20 to 30% too narrow, by our tests."], "caution": "Some of these results are doubtful; see the notes after them.", "values": {"host_band_gap_eV": 6.83, "stable_charges": null, "transition_levels": [{"charges": "+1/-1", "above_valence_band_eV": null, "below_conduction_band_eV": null}]}, "structure": {"cell": {"a": 7.791, "b": 7.897, "c": 5.558}, "sites": [["Al", "4e", 0, 0, 0.2418], ["Al", "4g", 0.1297, 0.3612, 0], ["Si", "4g", 0.2462, 0.7484, 0], ["O", "4g", 0.0773, 0.1371, 0], ["O", "4g", 0.1029, 0.5999, 0], ["O", "4g", 0.4247, 0.6376, 0], ["O", "8h", 0.2298, 0.8666, 0.2396]], "relaxed_in": "r²SCAN", "starting_structure": "a measured one from the Crystallography Open Database"}, "ground_state": {"method": "r²SCAN", "program": "our DFT code", "energy_above_hull_meV_per_atom": 0, "magnetic_order": "none"}, "notes_on_the_results": {"notes": ["VASP then ran HSE06 on three of the defect's structures and on the perfect cell, with the atoms held. Those are the states that were stable in r²SCAN or might become so, and the hybrid hasn't tested any other charge. The valence-band top is the perfect cell's highest level, moved by r²SCAN's step from its k-point to the true top, and the gap of 6.8 eV is HSE06's by our DFT code.", "As the Fermi level rises through the gap, the defect's charge seems to go from +1 to −1. (+1/−1) isn't settled: at a charge of 0, the study in r²SCAN, with self-interaction taken out, traps its electron, and the hybrid binds it less than that study does, and by under 0.6 eV if at all, on a structure from that study. Whatever that state's energy, the charges +1 and −1 cross 5.65 eV above the valence-band top and 1.17 eV below the conduction-band bottom, so the donor level is at least that deep. The charge of −1 may not be stable at all, since the state at a charge of 0 may lie lower.", "Counting from the valence-band top, the study from r²SCAN's energies, in the same gap, has (+1/0) at 5.17 eV; (0/−1) unsettled at 6.02 eV. That study's energy at a charge of 0 isn't plain r²SCAN's, whose self-interaction tends to spread a carrier. The trapped electron's energy is taken from its orbital, as calculated in the same structure without that carrier. Not all of that study's levels are settled.", "At a charge of +1, it has 4 O at 1.53 to 1.56 Å, where Si had 4 O at 1.63 Å. At a charge of −1, it has 3 O at 1.63 to 1.66 Å, where Si had 4 O at 1.63 Å (of which 1 O is now 2.84 Å away), and lies 1.2 Å off the site.", "With self-interaction taken out, the study in r²SCAN traps an electron 1.66 eV from the conduction-band bottom, at a charge of 0. Methods can differ by half an eV or more on such a carrier, even on one structure.", "These further numbers aren't settled. A state at a charge of 0 isn't counted, since a carrier is bound less than in r²SCAN with its self-interaction taken out. If it is counted, then by HSE06's own states, at +1, 0 and −1, the metastable (+1/0) lies 0.46 eV below the conduction-band bottom.", "HSE06 often makes so wide a gap too narrow, by a few tenths of an eV or, in the widest, by over 2 eV, so levels may lie further from one edge or both than is given, and one just inside the true gap may be missed.", "Another form of this crystal is 2 meV per atom lower, so this one may be unstable to a distortion that this supercell can't hold."]}, "run_times": {"this_property": ["Our DFT code, r²SCAN single point (32 atoms, 24 k-points): 11 s on 4 vCPUs (AMD EPYC).", "Our DFT code, HSE06 single point (32 atoms, 16 k-points): 43 s on 16 vCPUs (AMD EPYC).", "Our DFT code, r²SCAN single point with band energies (32 atoms, 54 k-points, bands at 4 k-points): 16 s on 4 vCPUs (AMD EPYC).", "Our DFT code, r²SCAN DFPT Γ-point phonons, permittivity and Born charges with their ground state (32 atoms, 24 k-points, further k-points of its own for the field's response): 50 s on 16 vCPUs (AMD EPYC).", "pydefect, finite-size charge corrections, 16 runs: 2 to 3 s each on 4 vCPUs (AMD EPYC), summing to 42 s.", "Its runs, timed or not, include those on the perfect crystal, and the semilocal search for the defect's structures."]}}